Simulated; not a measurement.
{"formula": "MnSiON", "space_group": "Pca2_1", "property": "relaxed structure and formation energy", "method": {"name": "r²SCAN", "program": "dft", "known_error": "On magnetic metals in our tests, it missed measured formation enthalpies by 0.08 eV per atom and volumes by 2% on average. Its competing phases and elements may have used any of our builds. Put on one zero, their energies agreed within 0.13 meV per atom in nine of ten, but about one magnetic run in fifty ended in another state."}, "notes": ["DFT took every step of the relaxation. No distortion of lower symmetry was looked for, except any that an order of spins or orbitals brings, so the crystal may be unstable against one.", "The hull is built from a list of measured and predicted phases of these elements, in the same method. Most of those were relaxed by a learned potential and then loosely by DFT, which in a few left the potential's cell as it was.", "In our tests the cohesive energies of 22 transition metals missed by 0.4 eV per atom on average, and a compound carries its elements' errors in proportion.", "Our list of phases has no other structure of this formula, so none was compared.", "r²SCAN can give a metal moments that are too large, or that the real one lacks, and can choose the wrong order."], "caution": "Some of these results are doubtful; see the notes after them.", "values": {"formation_energy_eV_per_atom": -1.108, "energy_above_hull_meV_per_atom": 548, "cohesive_energy_eV_per_atom": 4.99, "band_gap_eV": 0.0, "states_at_fermi_level_per_eV_per_atom": 0.03, "unenhanced_sommerfeld_coefficient_mJ_per_K2_per_mol_of_atoms": 0.08, "density_g_per_cm3": 4.19, "volume_Å3_per_atom": 11.2, "magnetic_order": "antiferromagnetic", "kind_of_order_is_decided_in_this_method": true, "net_moment_μB_per_formula_unit": 0.0, "dimensions_of_bonding": 3, "is_polar": true, "nearest_neighbours_Å": {"Si–O": 1.68, "Si–N": 1.76, "Mn–N": 2.04}, "neighbours": {"Mn": "4 N at 2.04 to 2.18 Å, 1 O at 2.21 Å, 1 Si at 2.72 Å and 2 Mn at 2.75 Å", "Si": "2 O at 1.68 and 1.73 Å, 1 N at 1.76 Å and 1 Mn at 2.72 Å [SiO₂N, with angles of 93 and 123°]", "O": "2 Si at 1.68 and 1.73 Å (132° apart) and 1 Mn at 2.21 Å", "N": "1 Si at 1.76 Å and 4 Mn at 2.04 to 2.18 Å"}, "shortest_distances_of_other_pairs_Å": {"Si–Si": 2.89}, "lowest_mixture_of_other_formulas": [{"formula": "MnSiN2", "space_group": "I-42d", "share_of_atoms": 0.45, "formation_energy_eV_per_atom": -1.047, "structure_is_from": "our own calculations"}, {"formula": "SiO2", "space_group": "P3_221", "share_of_atoms": 0.375, "formation_energy_eV_per_atom": -3.021, "structure_is_from": "the Materials Project"}, {"formula": "Mn4N", "space_group": "Pm-3m", "share_of_atoms": 0.125, "formation_energy_eV_per_atom": -0.31, "structure_is_from": "the Materials Project"}, {"formula": "Mn3Si", "space_group": "I4/mmm", "share_of_atoms": 0.05, "formation_energy_eV_per_atom": -0.283, "structure_is_from": "our own calculations"}], "energy_above_that_mixture_meV_per_atom": 548, "lower_form_from_a_second_start": {"space_group": "Pca2_1", "cell": {"a": 7.148, "b": 5.975, "c": 4.914}, "sites": [["Mn", "4a", 0.1364, 0.0388, 0], ["Si", "4a", 0.0252, 0.6554, 0.007], ["O", "4a", 0.0372, 0.4281, 0.8174], ["N", "4a", 0.1058, 0.13, 0.3962]]}}, "structure": {"cell": {"a": 6.37, "b": 6.754, "c": 4.165}, "sites": [["Mn", "4a", 0.109, 0.1138, 0], ["Si", "4a", 0.0922, 0.6476, 0.0721], ["O", "4a", 0.0731, 0.4306, 0.876], ["N", "4a", 0.0645, 0.1445, 0.4826]], "relaxed_in": "r²SCAN", "before_relaxation": {"source": "a calculated one from the Open Quantum Materials Database", "space_group": "Pca2_1", "cell": {"a": 5.924, "b": 7.012, "c": 4.436}, "sites": [["Mn", "4a", 0.0794, 0.1338, 0], ["Si", "4a", 0.088, 0.6465, 0.0468], ["O", "4a", 0.0831, 0.45, 0.8262], ["N", "4a", 0.0592, 0.1481, 0.4772]]}}, "notes_on_the_results": {"notes": ["The states at the Fermi level are averaged over about 0.1 eV. Its bands overlap so little that this average may be what gives it most of them, so they and the Sommerfeld coefficient are only rough.", "Through its 1 O and 4 N, Mn shares edges with 4 Mn and 1 Si, and corners with 4 Mn (Mn–N–Mn 117 to 161°) and 4 Si. Through its 2 O and 1 N, Si shares an edge with 1 Mn, and corners with 4 Mn and 2 Si (Si–O–Si 132°).", "Started from a learned potential's guess instead, DFT relaxes the crystal into another form, with space group Pca2_1 and 13.12 Å³ per atom, which is 50 meV per atom lower, and which the energy above the hull doesn't count. That form is antiferromagnetic, with moments of up to 3.49 μB within atomic spheres.", "Neighbours in that form: Mn has 3 N (1 at 1.99, 1 at 2.03 and 1 at 2.07 Å), 1 Si at 2.42 Å, 1 O at 2.59 Å and 2 Mn at 2.95 Å [MnN₃O, with angles of 85 to 148°]. Si has 2 O at 1.65 and 1.67 Å, 1 N at 1.68 Å and 1 Mn at 2.42 Å [SiO₂N, with angles of 107, 112 and 118°]. O has 2 Si at 1.65 and 1.67 Å (139° apart) and 1 Mn at 2.59 Å. N has 1 Si at 1.68 Å and 3 Mn (1 at 1.99, 1 at 2.03 and 1 at 2.07 Å). The shortest Si–Si distance is 3.10 Å.", "The other values and the later notes are of the crystal, and not of that form.", "The formation energy is relative to antiferromagnetic δ-Mn (lower in r²SCAN than its usual form), diamond Si, O₂ molecules and N₂ molecules.", "It has no gap, as the valence and conduction bands overlap, by at least 0.04 eV.", "Its bands, in r²SCAN, touch or overlap only slightly, and that functional can close a real gap."]}, "run_times": {"relaxation_and_ground_state": ["The learned potential PET-OMat, first guess at the structure, which DFT may not use (16 atoms): 11 s on 4 vCPUs (AMD EPYC).", "r²SCAN single point, 5 runs (16 atoms, spin-polarised): from 20 s to 36 s (both of those: 48 k-points) on 4 vCPUs (AMD EPYC), summing to 2.1 min.", "r²SCAN single point, 45 runs (spin-polarised): from 8 s (16 atoms, 90 k-points, light settings) to 59 s (32 atoms, 189 k-points, light settings) on 16 vCPUs, summing to 16 min.", "r²SCAN relaxation, 10 runs (spin-polarised): from 13 s (16 atoms, 90 k-points, 2 steps) to 62 s (32 atoms, 112 k-points, 9 steps) on 16 vCPUs (AMD EPYC), summing to 6.7 min.", "r²SCAN single point with band energies, 3 runs (32 atoms, 252 k-points, spin-polarised): from 48 s (bands at 7 k-points) to 1.9 min (bands at 140 k-points) on 16 vCPUs (AMD EPYC), summing to 3.7 min.", "Together these used 7.1 vCPU-hours."]}}